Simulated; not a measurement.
{"material": "Hf0.5Zr0.5O2 with Sn on 6.25% of the cation sites, stress-free", "series": ["Hf0.5Zr0.5O2 with 2 X on cation sites, in a cell of 32 formula units, stress-free: the element X changes", "Fluorite oxides with 2 Sn on cation sites, in a cell of 32 formula units, stress-free: the host changes", "Hf0.5Zr0.5O2 with n Sn on cation sites, in a cell of 32 formula units, stress-free: the number n changes"], "method": "Plane-wave PAW DFT in our DFT code, with static nuclei, in a neutral periodic cell of 32 formula units, Hf15Zr15Sn2O64. Structures were searched with the learned potential PET-MAD, which also proposed the steps, and relaxed on r²SCAN+rVV10's forces at the k-point (¼, ¼, ¼). Values in r²SCAN, PBEsol and LDA are each relaxed again in that functional, on its own lattice, and HSE06's are single points on the r²SCAN+rVV10 structures. Energies, gaps and charges are taken on four k-points that include Γ, after a search for lower electronic states, which also tries spin in the main method, and in the others if the gap is narrow. A gap is between the last filled and the first empty level there, a defect's included. The smooth cutoff is centred at 570 eV, or 510 eV in HSE06. The cell's edges are free and its angles held, but for the monoclinic phase's own. The polar phase's long axis is a, its polar and spacer layers alternate along b, and its polar axis is c. Space groups are those of the pure oxides. Each phase was tested for a plateau by relaxing its atoms further, towards 0.001 eV/Å, and then its cell if they moved, and any fall of over 0.5 meV per formula unit was kept. The cations are in one fixed quasi-random arrangement. Coordinations are Hoppe's effective ones, with their weighted bond lengths. The search for the tetragonal phase leans against forms in which Hf and Zr lose their eighth bond, and of two searches for a sevenfold phase, one that keeps it whole is preferred to one that half collapses. Two cells' levels are lined up by the mean electrostatic potential at their O atoms. There is no vibrational, surface or interface energy.", "known_errors": ["The checks against measurements give mean differences, for r²SCAN+rVV10 unless another method is named. Our marks were set beforehand. A value's is in brackets, and changes between compositions or stresses have to be within 50% of their size, with 80% going the right way.", "The polar phase's lattice constants, against measured ones of HfO2 with Ce, Y or Zr and of ZrO2: 0.6% off on 16 values (mark 1%). This met our marks.", "The HSE06 gap, against a film of Hf0.5Zr0.5O2: 6% too high on 1 value (mark 10%). This met our marks.", "The tetragonal phase's energy over the monoclinic's at 0 K, against the heats of that change in hot HfO2 and ZrO2: 28% too high on 2 values (mark 30%); the change is 98% off. This missed our marks.", "Whether the dopants with which one lab found a high remanent polarisation (Y, La, Sr, Ba, Nd, Sm and Er) favour polar over monoclinic HfO2, at 6.25%, more than those with a low one (Al, Ga, In, Mg, Co and Ni): 42 of 42 pairs go the right way. This met our marks. The order within either group wasn't tested.", "Which way HfO2's phases move with more Y, Sr, Ba, Mg or Ce, against experiment: 5 of 6 go the right way. This met our marks. The wrong one is Mg's.", "Other dopants weren't checked, nor the effects of vacancies or strain.", "VASP's r²SCAN+rVV10 differs by 6% on 23 energies (of 36 meV per formula unit on average).", "In undoped crystals, on 33 energies (of 47 meV per formula unit on average), the differences from the RPA are 6% for r²SCAN+rVV10, 33% for r²SCAN, 13% for PBEsol, 35% for LDA and 50% for HSE06.", "A doped cell's stress-free phases are searched twice, the second time harder. So a lower form may remain.", "Another quasi-random arrangement of the dopants changed 84 energies between phases by 24% on average, and 28 meV per formula unit at most."], "doubts": ["Some of these results are doubtful; see the notes after them."], "energy_over_the_polar_phase_meV_per_formula_unit": {"monoclinic (P2₁/c)": {"r²SCAN+rVV10": -34.3, "r²SCAN": -50.9, "PBEsol": -51.1, "LDA": -38.9, "HSE06": -61.2, "methods_agree_on_the_sign": "yes"}, "antipolar orthorhombic (Pbca)": {"r²SCAN+rVV10": -15.4, "r²SCAN": -10.7, "PBEsol": -12.6, "LDA": -15.0, "HSE06": -7.8, "methods_agree_on_the_sign": "yes"}, "tetragonal (P4₂/nmc)": {"r²SCAN+rVV10": 50.3, "r²SCAN": 48.9, "PBEsol": 46.5, "LDA": 37.1, "HSE06": 48.4, "methods_agree_on_the_sign": "yes"}, "non-polar orthorhombic (Pbcn)": {"r²SCAN+rVV10": 62.2, "r²SCAN": 22.0, "PBEsol": 62.2, "HSE06": -5.6, "methods_agree_on_the_sign": "no among these, but there is no value in LDA"}}, "lowest_of_these": {"r²SCAN+rVV10": "monoclinic", "r²SCAN": "monoclinic", "PBEsol": "monoclinic", "LDA": "monoclinic", "HSE06": "monoclinic"}, "r²SCAN+rVV10_over_the_polar_phase_in_two_other_quasi_random_arrangements_searched_once_meV_per_formula_unit": [{"monoclinic": -34.2, "antipolar": -13.6, "tetragonal": 50.2, "Pbcn": 64.3}, {"monoclinic": -34.4, "antipolar": -15.5, "tetragonal": 48.5, "Pbcn": 63.1}], "changes": {"from": "Hf0.5Zr0.5O2, stress-free", "the monoclinic (P2₁/c) phase's energy over the polar phase's, in meV per formula unit": {"r²SCAN+rVV10": 4.6, "r²SCAN": 4.8, "PBEsol": 5.3, "LDA": 5.3, "HSE06": 4.4, "methods_agree_on_the_sign": "yes"}, "the antipolar orthorhombic (Pbca) phase's energy over the polar phase's, in meV per formula unit": {"r²SCAN+rVV10": 1.4, "r²SCAN": 2.3, "PBEsol": 1.4, "LDA": 0.9, "HSE06": 2.7, "methods_agree_on_the_sign": "too close to tell"}, "the tetragonal (P4₂/nmc) phase's energy over the polar phase's, in meV per formula unit": {"r²SCAN+rVV10": -3.6, "r²SCAN": -7.5, "PBEsol": -4.0, "LDA": -2.1, "HSE06": -5.8, "methods_agree_on_the_sign": "yes"}, "the non-polar orthorhombic (Pbcn) phase's energy over the polar phase's, in meV per formula unit": {"r²SCAN+rVV10": -26.1, "r²SCAN": -24.5, "PBEsol": -23.3, "HSE06": -25.1, "methods_agree_on_the_sign": "yes among these, but there is no value in LDA"}, "the polar phase's gap, in eV": {"r²SCAN+rVV10": -0.27, "r²SCAN": -0.28, "PBEsol": -0.39, "LDA": -0.36, "HSE06": -0.31, "methods_agree_on_the_sign": "yes"}, "the polar phase's last filled and first empty levels, in eV": {"HSE06": [0.0, -0.3]}}, "phases": {"polar orthorhombic (Pca2₁)": {"search": "PET-MAD relaxed 51 starts, of which 51 kept this phase, and r²SCAN+rVV10 refined 2.", "r²SCAN+rVV10": {"a_b_c_A": [5.255, 5.036, 5.064], "volume_per_cation_site_A3": 33.51, "by_element": {"Sn": {"coordination": 6.5, "bond_A": 2.115, "bader_charge_e": 2.6}, "Hf": {"coordination": 6.8, "bond_A": 2.132, "bader_charge_e": 2.73}, "Zr": {"coordination": 6.8, "bond_A": 2.145, "bader_charge_e": 2.69}, "O": {"coordination": 3.4, "bond_A": 2.136, "bader_charge_e": -1.35}}, "mean_anion_shifts_from_fluorite_A": {"tetragonal_along_a": 0.358, "polar_along_c": 0.28, "antipolar_along_c": 0.284}, "rms_shift_from_the_pure_phase_A": 0.04}, "r²SCAN": {"a_b_c_A": [5.275, 5.047, 5.08]}, "PBEsol": {"a_b_c_A": [5.248, 5.033, 5.059]}, "LDA": {"a_b_c_A": [5.201, 4.996, 5.017]}, "gap_eV": {"r²SCAN+rVV10": 4.31, "r²SCAN": 4.3, "PBEsol": 3.64, "LDA": 3.69, "HSE06": 5.41}}, "monoclinic (P2₁/c)": {"search": "PET-MAD relaxed 51 starts, of which 51 kept this phase, and r²SCAN+rVV10 refined 2.", "r²SCAN+rVV10": {"a_b_c_A": [5.283, 5.109, 5.199], "angles_deg": [90.0, 90.0, 99.0], "volume_per_cation_site_A3": 34.65, "by_element": {"Sn": {"coordination": 6.5, "bond_A": 2.113, "bader_charge_e": 2.61}, "Hf": {"coordination": 6.7, "bond_A": 2.128, "bader_charge_e": 2.72}, "Zr": {"coordination": 6.7, "bond_A": 2.14, "bader_charge_e": 2.69}, "O": {"coordination": 3.4, "bond_A": 2.133, "bader_charge_e": -1.35}}}, "r²SCAN": {"a_b_c_A": [5.323, 5.133, 5.192], "angles_deg": [90.0, 90.0, 99.2]}, "PBEsol": {"a_b_c_A": [5.291, 5.113, 5.188], "angles_deg": [90.0, 90.0, 99.4]}, "LDA": {"a_b_c_A": [5.234, 5.067, 5.157], "angles_deg": [90.0, 90.0, 99.3]}, "gap_eV": {"r²SCAN+rVV10": 4.11, "r²SCAN": 4.1, "PBEsol": 3.47, "LDA": 3.51, "HSE06": 5.19}, "last_filled_and_first_empty_levels'_shifts_from_the_polar_phase_eV": {"HSE06": [0.03, -0.19]}}, "antipolar orthorhombic (Pbca)": {"search": "PET-MAD relaxed 51 starts, of which 51 kept this phase, and r²SCAN+rVV10 refined 2.", "r²SCAN+rVV10": {"a_b_c_A": [5.236, 5.011, 5.065], "volume_per_cation_site_A3": 33.22, "by_element": {"Sn": {"coordination": 6.9, "bond_A": 2.13, "bader_charge_e": 2.6}, "Hf": {"coordination": 6.9, "bond_A": 2.136, "bader_charge_e": 2.73}, "Zr": {"coordination": 6.8, "bond_A": 2.148, "bader_charge_e": 2.69}, "O": {"coordination": 3.5, "bond_A": 2.139, "bader_charge_e": -1.35}}}, "r²SCAN": {"a_b_c_A": [5.246, 5.025, 5.079]}, "PBEsol": {"a_b_c_A": [5.231, 5.007, 5.059]}, "LDA": {"a_b_c_A": [5.192, 4.968, 5.017]}, "gap_eV": {"r²SCAN+rVV10": 4.35, "r²SCAN": 4.32, "PBEsol": 3.71, "LDA": 3.77, "HSE06": 5.46}, "last_filled_and_first_empty_levels'_shifts_from_the_polar_phase_eV": {"HSE06": [-0.12, -0.07]}}, "tetragonal (P4₂/nmc)": {"search": "PET-MAD relaxed 51 starts, of which 51 kept this phase, and r²SCAN+rVV10 refined 6.", "r²SCAN+rVV10": {"a_b_c_A": [5.209, 5.067, 5.067], "volume_per_cation_site_A3": 33.43, "by_element": {"Sn": {"coordination": 5.4, "bond_A": 2.056, "bader_charge_e": 2.58}, "Hf": {"coordination": 6.3, "bond_A": 2.128, "bader_charge_e": 2.73}, "Zr": {"coordination": 6.7, "bond_A": 2.156, "bader_charge_e": 2.7}, "O": {"coordination": 3.2, "bond_A": 2.136, "bader_charge_e": -1.35}}, "rms_shift_from_the_pure_phase_A": 0.1, "share_of_Hf_and_Zr_with_eight_bonds_of_those_that_vacancies_allow": 1}, "r²SCAN": {"a_b_c_A": [5.246, 5.087, 5.092]}, "PBEsol": {"a_b_c_A": [5.189, 5.06, 5.06]}, "LDA": {"a_b_c_A": [5.12, 5.02, 5.021]}, "gap_eV": {"r²SCAN+rVV10": 4.63, "r²SCAN": 4.5, "PBEsol": 3.97, "LDA": 4.01, "HSE06": 5.72}, "last_filled_and_first_empty_levels'_shifts_from_the_polar_phase_eV": {"HSE06": [-0.15, 0.16]}}, "non-polar orthorhombic (Pbcn)": {"search": "PET-MAD relaxed 51 starts, of which 51 kept this phase, and r²SCAN+rVV10 refined 2.", "r²SCAN+rVV10": {"a_b_c_A": [5.686, 4.945, 5.202], "volume_per_cation_site_A3": 36.56, "by_element": {"Sn": {"coordination": 5.9, "bond_A": 2.065, "bader_charge_e": 2.62}, "Hf": {"coordination": 5.8, "bond_A": 2.081, "bader_charge_e": 2.74}, "Zr": {"coordination": 5.8, "bond_A": 2.096, "bader_charge_e": 2.71}, "O": {"coordination": 2.9, "bond_A": 2.087, "bader_charge_e": -1.36}}}, "r²SCAN": {"a_b_c_A": [5.728, 4.939, 5.225]}, "PBEsol": {"a_b_c_A": [5.693, 4.94, 5.198]}, "gap_eV": {"r²SCAN+rVV10": 4.81, "r²SCAN": 4.75, "PBEsol": 4.14, "HSE06": 5.93}, "last_filled_and_first_empty_levels'_shifts_from_the_polar_phase_eV": {"HSE06": [-0.4, 0.11]}}}, "r²SCAN+rVV10_structure_of_the_polar_phase": {"cell_A": [[10.51, 0.0, 0.0], [0.0, 10.073, 0.0], [0.0, 0.0, 10.129]], "fractional_positions": {"Sn": "0.0194 0.0063 0.0051; 0.2311 0.5064 0.2560", "Hf": "0.0162 0.0093 0.4990; 0.9823 0.2399 0.7494; 0.0142 0.5083 0.5021; 0.9838 0.7401 0.2511; 0.2667 0.2408 0.5008; 0.2657 0.7410 0.4991; 0.4848 0.2437 0.2513; 0.4836 0.2421 0.7500; 0.5162 0.5097 0.9995; 0.5164 0.5077 0.4994; 0.4847 0.7400 0.2484; 0.7335 0.0101 0.7499; 0.7655 0.2413 0.9979; 0.7659 0.2405 0.4992; 0.7658 0.7436 0.0007", "Zr": "0.9853 0.2411 0.2498; 0.0154 0.5092 0.9988; 0.9841 0.7441 0.7498; 0.2366 0.0078 0.2510; 0.2333 0.0089 0.7496; 0.2655 0.2441 0.0001; 0.2338 0.5084 0.7478; 0.2662 0.7395 0.9997; 0.5147 0.0095 0.9997; 0.5155 0.0084 0.4991; 0.4845 0.7414 0.7485; 0.7345 0.0083 0.2479; 0.7347 0.5076 0.2493; 0.7346 0.5083 0.7503; 0.7654 0.7423 0.4998", "O": "0.1340 0.1421 0.1254; 0.1176 0.1452 0.3766; 0.1327 0.1465 0.6255; 0.1118 0.1433 0.8763; 0.0675 0.4101 0.1813; 0.1826 0.4097 0.4346; 0.0639 0.4106 0.6810; 0.1833 0.4107 0.9293; 0.1360 0.6427 0.1277; 0.1163 0.6435 0.3760; 0.1329 0.6457 0.6242; 0.1160 0.6452 0.8755; 0.0665 0.9081 0.1831; 0.1840 0.9106 0.4325; 0.0646 0.9124 0.6788; 0.1830 0.9107 0.9314; 0.3851 0.1101 0.1266; 0.3673 0.1065 0.3759; 0.3835 0.1066 0.6254; 0.3648 0.1084 0.8751; 0.3166 0.3424 0.1832; 0.4333 0.3397 0.4314; 0.3156 0.3389 0.6804; 0.4341 0.3417 0.9292; 0.3877 0.6082 0.1222; 0.3646 0.6039 0.3707; 0.3833 0.6059 0.6212; 0.3669 0.6049 0.8732; 0.3183 0.8406 0.1806; 0.4335 0.8372 0.4300; 0.3144 0.8392 0.6791; 0.4322 0.8416 0.9284; 0.6347 0.1463 0.1248; 0.6170 0.1461 0.3748; 0.6336 0.1457 0.6251; 0.6147 0.1457 0.8745; 0.5663 0.4107 0.1798; 0.6829 0.4095 0.4310; 0.5647 0.4107 0.6801; 0.6837 0.4108 0.9312; 0.6350 0.6453 0.1250; 0.6148 0.6437 0.3748; 0.6333 0.6434 0.6246; 0.6160 0.6458 0.8762; 0.5661 0.9102 0.1805; 0.6838 0.9112 0.4303; 0.5657 0.9114 0.6806; 0.6835 0.9114 0.9304; 0.8856 0.1041 0.1196; 0.8671 0.1057 0.3735; 0.8831 0.1051 0.6226; 0.8618 0.1099 0.8710; 0.8172 0.3381 0.1787; 0.9322 0.3405 0.4309; 0.8153 0.3391 0.6790; 0.9325 0.3415 0.9284; 0.8846 0.6067 0.1255; 0.8670 0.6053 0.3761; 0.8838 0.6061 0.6258; 0.8653 0.6102 0.8761; 0.8162 0.8382 0.1818; 0.9347 0.8401 0.4302; 0.8150 0.8411 0.6809; 0.9327 0.8434 0.9326"}}, "notes_on_the_results": {"doubts": ["Of the Hf and Zr that could have eight bonds in the tetragonal cell, fewer keep them in r²SCAN (60%) than in r²SCAN+rVV10 (100%). So that cell has distorted there, and part of the difference between the functionals is one of structure.", "In LDA, the Pbcn phase relaxed to a structure nearer to the polar phase. It ended 0.03 Å rms from the pure polar phase, with 0 atoms over 0.7 Å from its sites, and 1% of the way to another variant of it."]}, "run_times": ["one phase's search with PET-MAD, and its r²SCAN+rVV10 relaxations in our DFT code, 20 runs (96 atoms): 155 to 606 s each on 8 vCPUs (AMD EPYC, Intel Xeon).", "tighter r²SCAN+rVV10 relaxations of the phases in our DFT code, 15 runs (96 atoms): 48 to 258 s each on 8 vCPUs (AMD EPYC, AMD EPYC 9755, Intel Xeon).", "r²SCAN+rVV10 single points in our DFT code, with a search for lower electronic states and Bader charges (96 atoms): 2,619 s on 8 vCPUs (Intel Xeon).", "the phases, bands and saddle relaxed again in r²SCAN, in our DFT code, with steps from PET-MAD (96 atoms): 2,436 s on 8 vCPUs (Intel Xeon).", "tighter r²SCAN relaxations of the phases in our DFT code (96 atoms): 455 s on 8 vCPUs (Intel Xeon).", "r²SCAN single points in our DFT code, with a search for lower electronic states (96 atoms): 669 s on 8 vCPUs (AMD EPYC).", "the phases, bands and saddle relaxed again in PBEsol, in our DFT code, with steps from PET-MAD (96 atoms): 1,878 s on 8 vCPUs (Intel Xeon).", "tighter PBEsol relaxations of the phases in our DFT code (96 atoms): 302 s on 8 vCPUs (Intel Xeon).", "PBEsol single points in our DFT code, with a search for lower electronic states (96 atoms): 389 s on 8 vCPUs (Intel Xeon).", "the phases, bands and saddle relaxed again in LDA, in our DFT code, with steps from PET-MAD (96 atoms): 2,247 s on 8 vCPUs (Intel Xeon).", "tighter LDA relaxations of the phases in our DFT code (96 atoms): 209 s on 8 vCPUs (Intel Xeon).", "LDA single points in our DFT code, with a search for lower electronic states (96 atoms): 157 s on 8 vCPUs (AMD EPYC).", "HSE06 single points in our DFT code, with a search for lower electronic states (96 atoms): 3,656 s on 16 vCPUs (Intel Xeon).", "r²SCAN+rVV10 single points in our DFT code, with a search for lower electronic states, 3 runs (96 atoms): 128 to 684 s each on 16 vCPUs (AMD EPYC, Intel Xeon).", "HSE06 single points in our DFT code, with a search for lower electronic states (96 atoms): 96 s on one H100."]}